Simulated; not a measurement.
{"formula": "BaCoAgP", "space_group": "P4/nmm", "property": "altermagnetism and spin splitting", "method": {"name": "r²SCAN", "program": "dft", "known_error": "Its classing of a given order agreed with a second analysis for all 137 antiferromagnets in our tests, so it is as sure as the calculated order and structure."}, "notes": ["The remaining notes are on the crystal's structure and ground state.", "r²SCAN puts the magnetic metals Cr, Fe and Co too low in energy beside many of their compounds, so one that has been made can seem unstable, most of all where that element is among its competing phases.", "r²SCAN can give a metal moments that are too large, or that the real one lacks, and can choose the wrong order."], "caution": "The crystal's structure or ground state is in some doubt; see the notes after the results.", "values": {"is_altermagnet": false, "largest_spin_moment_within_a_sphere_μB": 0.65}, "structure": {"origin_choice": 2, "cell": {"a": 3.86, "c": 11.717}, "sites": [["Ba", "2c", 0.25, 0.25, 0.2447], ["Co", "2a", 0.75, 0.25, 0], ["Ag", "2b", 0.75, 0.25, 0.5], ["P", "2c", 0.25, 0.25, 0.9068]], "relaxed_in": "r²SCAN", "starting_structure": "a calculated one from the Alexandria database"}, "ground_state": {"method": "r²SCAN", "program": "dft", "energy_above_hull_meV_per_atom": 67, "magnetic_order": "antiferromagnetic", "kind_of_order_is_decided_in_this_method": false}, "notes_on_the_results": {"notes": ["In the calculated order, spins are parallel out to 11.58 Å, and opposed in all of the Co–Co pairs at 11.72 Å and in all at 12.03 Å. The real crystal's pattern can be another.", "It isn't an altermagnet, since a translation takes one spin's atoms to the other's, which makes the two spins' bands the same at every k-point. None of the orders that were searched is one.", "The remaining notes are on the crystal's structure and ground state.", "The magnetic order is undecided, since the lowest states are too close to rank with confidence."]}}